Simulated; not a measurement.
{"formula": "Na2MnTe2", "space_group": "Ibam", "property": "magnetic ordering temperature, exchange couplings and magnons", "method": {"name": "r²SCAN linear response, with a classical Monte Carlo", "program": "The DFT code and UppASD 6.0.2", "known_error": "On insulators it came within a fifth of the measured ordering temperature for 10 of 16 in our first test, but within a quarter for only 3 of 11 in a second, where it gave 0.5 to 5 times the measured one."}, "notes": ["The spins are turned slightly, with all the electrons free to relax, and the energy is mapped on E = −Σ J e·e over pairs of unit vectors, so a positive J favours parallel spins.", "The response is on a k-mesh of 40 points, with 212 empty bands and a smearing of 0.05 eV.", "The Curie–Weiss temperature is much rougher than an ordering temperature, and can have the wrong sign where couplings compete.", "A coupling's neighbours are the number of such pairs that an atom of its first site has, on average.", "With the same couplings, quantum spins S would have mean-field and Curie–Weiss temperatures (S + 1)/S times as large as these classical ones.", "For Cr, Mn, Fe and Ni, r²SCAN's couplings are about 1.1 to 1.7 times too strong (judging by Alaei et al., arXiv:2504.15764). Classical spins order too low, which partly hides that in the temperature.", "The values leave out spin–orbit coupling.", "The remaining notes are on the crystal's structure and ground state.", "Without a U, the gap in r²SCAN+rVV10 of a compound with moments on an open d shell can be several times too narrow.", "r²SCAN+rVV10 can choose the wrong magnetic order, or give one to a crystal that really has none."], "caution": "Some of these results are doubtful; see the notes after them.", "structure": {"cell": {"a": 7.104, "b": 12.727, "c": 6.343}, "sites": [["Na", "8j", 0.1639, 0.3643, 0], ["Mn", "4a", 0, 0, 0.25], ["Te", "8j", 0.2217, 0.1197, 0]], "relaxed_in": "r²SCAN+rVV10", "starting_structure": "a calculated one from the Alexandria database"}, "values": {"neel_temperature_K": null, "mean_field_temperature_K": 747, "curie_weiss_temperature_K": -775, "model_keeps_the_order": null, "magnon_bandwidth_meV": null, "mean_spins_with_what_they_induce_μB": {"Mn": 4.8}, "chief_couplings": [{"pair": "Mn–Mn", "distance_Å": 3.17, "neighbours": 2, "spins": "opposed", "J_meV": -97.3}, {"pair": "Mn–Mn", "distance_Å": 6.34, "neighbours": 2, "spins": "parallel", "J_meV": -1.2}, {"pair": "Mn–Mn", "distance_Å": 7.78, "neighbours": 4, "spins": "parallel", "J_meV": -0.35}, {"pair": "Mn–Mn", "distance_Å": 9.66, "neighbours": 4, "spins": "half opposed", "J_meV": -0.27}, {"pair": "Mn–Mn", "distance_Å": 9.66, "neighbours": 4, "spins": "half opposed", "J_meV": 0.01}]}, "ground_state": {"method": "r²SCAN+rVV10", "program": "dft", "energy_above_hull_meV_per_atom": 0, "magnetic_order": "antiferromagnetic"}, "notes_on_the_results": {"notes": ["In this calculation it is an insulator.", "All of one atom's couplings add up to: Mn +192 meV. In such a sum each counts as positive where it favours this order. The model fades them out between 7 and 14 Å, and each sum is of the faded ones, though the chief couplings are given whole. In the model, parallel spins lie 196 meV per spin above this order, with the structure held.", "Cooled in UppASD, the model ends in a collinear state that may be only another domain of the calculated order, 0.57 meV per spin below this order. That gain is 0.6% of the cooled state's energy. In that state the Mn–Mn pairs at 7.10 Å that are opposed in this order have a mean cosine of +1.00, and the Mn–Mn pairs at 7.78 Å that are parallel in this order have a mean cosine of −1.00.", "In a classical Monte Carlo (UppASD) the cooled state orders at 72 K, against 747 K in mean field. Since that state may not be the calculated order, only the mean-field figure, which is nearly the same for both, is given as a value. Its couplings of over a twentieth of the strongest join the spins only into chains. The Monte Carlo's figure then rests on what little holds the order together, and on the shape of the sample that was simulated, so it isn't given as a value. Whether and where the real crystal orders would also depend on quantum fluctuations and on the anisotropy, which is left out."]}, "run_times": {"this_property": ["r²SCAN single point (20 atoms, 30 k-points, spin-polarised, light settings): 15 s on 16 vCPUs (Intel Xeon).", "r²SCAN single point with exchange couplings (20 atoms, 40 k-points, spin-polarised): 7.9 min on 16 vCPUs (Intel Xeon).", "UppASD, classical Heisenberg Monte Carlo temperature scan with the model's ground state (4 spins and 152 couplings per cell, supercells of some thousands of spins): 26 s on 16 vCPUs (AMD EPYC).", "Together these used 2.3 vCPU-hours."]}}